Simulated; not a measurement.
{"formula": "WTcIr2", "space_group": "Cmcm", "property": "relaxed structure and formation energy", "method": {"name": "r²SCAN", "program": "dft", "known_error": "On alloys and other crystals with few anions or none in our tests, it missed measured formation enthalpies by 0.05 eV per atom and volumes by 1.5% on average. Its competing phases and elements may have used any of our builds. Put on one zero, their energies agreed within 0.13 meV per atom in nine of ten, but about one magnetic run in fifty ended in another state."}, "notes": ["A learned potential took the relaxation's first steps, and DFT finished it. No distortion of lower symmetry was looked for, except any that an order of spins or orbitals brings, so the crystal may be unstable against one.", "The values with spin–orbit coupling rest on a further run, with no atom moved. All the others leave it out.", "The hull is built from a list of measured and predicted phases of these elements, in the same method. Most of those were relaxed by a learned potential and then loosely by DFT, which in a few left the potential's cell as it was.", "In our tests the cohesive energies of 22 transition metals missed by 0.4 eV per atom on average, and a compound carries its elements' errors in proportion.", "The density takes Tc's mass number as 98.", "The states at the Fermi level are averaged over about 0.1 eV.", "The formation energy is relative to bcc W, hcp Tc and fcc Ir.", "Technetium has no stable isotope, so this crystal is radioactive."], "values": {"formation_energy_eV_per_atom": -0.377, "energy_above_hull_meV_per_atom": 0, "cohesive_energy_eV_per_atom": 7.5, "band_gap_eV": 0.0, "states_at_fermi_level_per_eV_per_atom": 0.49, "unenhanced_sommerfeld_coefficient_mJ_per_K2_per_mol_of_atoms": 1.16, "density_g_per_cm3": 19.14, "volume_Å3_per_atom": 14.45, "magnetic_order": "none", "formation_energy_with_spin_orbit_eV_per_atom": -0.373, "band_gap_with_spin_orbit_eV": 0.0, "states_at_fermi_level_with_spin_orbit_per_eV_per_atom": 0.51, "dimensions_of_bonding": 3, "is_polar": false, "nearest_neighbours_Å": {"Tc–Ir": 2.7, "W–Ir": 2.71}, "neighbours": {"W": "8 Ir (4 at 2.71, 2 at 2.74 and 2 at 2.79 Å) and 4 Tc (2 at 2.72 and 2 at 2.74 Å) [anticuboctahedron]", "Tc": "8 Ir (4 at 2.70, 2 at 2.76 and 2 at 2.77 Å) and 4 W (2 at 2.72 and 2 at 2.74 Å) [anticuboctahedron]", "Ir": "4 Tc (2 at 2.70, 1 at 2.76 and 1 at 2.77 Å), 4 W (2 at 2.71, 1 at 2.74 and 1 at 2.79 Å) and 4 Ir (1 at 2.72, 2 at 2.74 and 1 at 2.76 Å) [anticuboctahedron]"}, "shortest_distances_of_other_pairs_Å": {"W–W": 3.85, "Tc–Tc": 3.86}, "lowest_mixture_of_other_formulas": [{"formula": "W2TcIr5", "space_group": "Amm2", "share_of_atoms": 0.5, "formation_energy_eV_per_atom": -0.38, "structure_is_by_analogy": true}, {"formula": "Tc3Ir", "space_group": "P6_3/mmc", "share_of_atoms": 0.25, "formation_energy_eV_per_atom": -0.246, "structure_is_from": "the Materials Project"}, {"formula": "WIr", "space_group": "Pmma", "share_of_atoms": 0.25, "formation_energy_eV_per_atom": -0.301, "structure_is_from": "the Materials Project"}], "energy_above_that_mixture_meV_per_atom": -50}, "structure": {"cell": {"a": 5.476, "b": 9.612, "c": 4.392}, "sites": [["W", "4c", 0, 0.1674, 0.25], ["Tc", "4c", 0, 0.6661, 0.25], ["Ir", "8g", 0.2483, 0.4146, 0.25]], "relaxed_in": "r²SCAN", "before_relaxation": {"source": "a guess, made by putting other elements into another crystal's structure, and relaxing or resizing it with learned potentials", "space_group": "Cmcm", "cell": {"a": 5.493, "b": 9.621, "c": 4.389}, "sites": [["W", "4c", 0, 0.1692, 0.25], ["Tc", "4c", 0, 0.6653, 0.25], ["Ir", "8g", 0.2492, 0.4145, 0.25]]}}, "notes_on_the_results": {"notes": ["Learned potentials relaxed some other structures of this formula and put them higher, and DFT didn't calculate them, so one may still be lower. The nearest is in space group Pmm2, and is estimated to lie about 35 meV per atom higher.", "The relaxed crystal is itself among the listed phases, one built by analogy with a form of WOsIr₂.", "No lower state came from starting with parallel or opposed spins."]}, "run_times": {"relaxation_and_ground_state": ["The learned potential PET-MAD, first guess at the structure, which DFT may not use (8 atoms): 14 s on 4 vCPUs (AMD EPYC).", "r²SCAN single point, 9 runs: from 15 s (8 atoms, 96 k-points, spin-polarised) to 56 s (16 atoms, 128 k-points, spin-polarised, light settings) on 4 vCPUs (Intel Xeon), summing to 4.8 min.", "r²SCAN single point, 2 runs (16 atoms, 128 k-points, spin-polarised, light settings): 22 s each on 16 vCPUs (Intel Xeon).", "r²SCAN relaxation, 2 runs (8 atoms): 5 s (336 k-points, 6 steps) and 21 s (768 k-points, 4 steps) on 16 vCPUs.", "r²SCAN single point with band energies (8 atoms, 360 k-points, bands at 311 k-points): 20 s on 16 vCPUs (Intel Xeon).", "r²SCAN single point with density of states (8 atoms, 189 k-points, 1,512-point k-mesh for the density of states): 35 s on 16 vCPUs (Intel Xeon).", "r²SCAN+SOC single point with density of states (8 atoms, 189 k-points, 1,512-point k-mesh for the density of states): 29 s on 16 vCPUs (Intel Xeon).", "Together these used 61 vCPU-minutes."]}}